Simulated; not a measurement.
{"formula": "CaCu2V2O8", "space_group": "P2_1/c", "property": "refractive index and optical absorption", "method": {"name": "r²SCAN by independent particles, moved to HSE06's gap, without excitons, local fields, phonons or spin–orbit coupling", "program": "dft", "known_error": "We have no test on magnets, and in our tests on 54 other crystals with direct gaps over 1.2 eV, it missed the refractive index measured below the gap by 3% on average."}, "notes": ["The onsets share the error of HSE06's gap. In our tests on nine magnetic oxides of copper, HSE06's gap was always wider than the measured one, by 1.4 eV on average.", "Coordinates of k are in the reciprocal axes of the conventional cell.", "The remaining notes are on the crystal's structure and ground state.", "r²SCAN can choose the wrong magnetic order, or give one to a crystal that really has none."], "caution": "Some of these results are doubtful; see the notes after them.", "structure": {"cell": {"a": 6.507, "b": 8.648, "c": 12.073, "beta": 96.81}, "sites": [["Ca", "4e", 0.1615, 0.1729, 0.4828], ["Cu", "4e", 0.2462, 0.6812, 0.8468], ["Cu", "4e", 0.4046, 0.0539, 0.8631], ["V", "4e", 0.0805, 0.0362, 0.1693], ["V", "4e", 0.3899, 0.5948, 0.1396], ["O", "4e", 0.0114, 0.224, 0.1329], ["O", "4e", 0.1152, 0.0908, 0.8816], ["O", "4e", 0.1256, 0.0206, 0.3117], ["O", "4e", 0.1776, 0.5924, 0.0465], ["O", "4e", 0.3037, 0.5055, 0.6163], ["O", "4e", 0.3382, 0.6302, 0.2778], ["O", "4e", 0.4536, 0.2358, 0.4028], ["O", "4e", 0.5167, 0.5892, 0.8716]], "relaxed_in": "r²SCAN", "starting_structure": "a calculated one from the Materials Project"}, "values": {"refractive_index_at_long_wavelengths": 2.04, "electronic_permittivity": 4.14, "refractive_index_at_589_nm": 2.11, "refractive_index_at_589_nm_by_polarisation": {"perpendicular to the ab plane": 2.01, "along b": 2.15, "along a": 2.16}, "birefringence_at_long_wavelengths": 0.132, "birefringence_at_589_nm": 0.154, "abbe_number": 19, "onset_of_direct_absorption_at_1_per_μm_eV": 3.49, "onset_above_band_gap_eV": 0.03, "onset_of_direct_absorption_at_10_per_μm_eV": 3.54, "direct_absorption_at_589_nm_per_μm": 0, "efficiency_of_an_ideal_solar_cell_0.5_μm_thick_by_direct_absorption_percent": 1.3}, "ground_state": {"method": "r²SCAN", "program": "dft", "energy_above_hull_meV_per_atom": 17, "magnetic_order": "antiferromagnetic"}, "notes_on_the_results": {"notes": ["Every transition is moved up by 2.16 eV, which makes the least direct gap 3.49 eV, as in HSE06. The band gap in HSE06 is 3.46 eV, and without phonons nothing is absorbed between the two.", "The transition across r²SCAN's least direct gap, at the zone-boundary point k = (0.5, 0, 0), is weak: its Kane energy 2|p|²/m is 0.05 eV, as a mean over polarisations. Several states lie at each end, and the Kane energy is summed over those at one end. The first transition at that point whose mean Kane energy is 1 eV or more lies 2.91 eV higher. But absorption is strong just above that gap, so the transition across the least direct gap doesn't describe the edge.", "The polarisations' onsets lie close together: their spread, from where one reaches 1 per μm to where all do, is 0.02 eV.", "Up to 10 eV, the mean ε₂, smoothed by 0.1 eV, has peaks of 1.5 at 4.2 eV, 4.7 at 7.1 eV and 4.7 at 8.3 eV.", "The shift exceeds the gap that it corrects, so the strength of the absorption near the edge is uncertain. Where that absorption is strong, the index is uncertain too, even at long wavelengths. In a magnet one shift for all transitions is crude, and those within an ion's own shell, which colour many such crystals, are missing.", "The remaining notes are on the crystal's structure and ground state.", "Without a U, the gap in r²SCAN of a compound with moments on an open d shell can be several times too narrow."]}, "run_times": {"this_property": ["HSE06 single point with band energies (52 atoms, 12 k-points, bands at 7 k-points, spin-polarised): 4.5 min on 32 vCPUs (Intel Xeon).", "r²SCAN single point with independent-particle optics (52 atoms, 75 k-points, 452 bands, k·p interpolation between the k-points, spin-polarised): 12 min on 16 vCPUs (Intel Xeon).", "r²SCAN single point with independent-particle optics (52 atoms, 75 k-points, 1 k-point for the optics, 125 empty bands, spin-polarised): 12 min on 16 vCPUs (Intel Xeon).", "Together these used 8.6 vCPU-hours."]}}